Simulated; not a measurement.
{"formula": "Na2CeCo3F12", "space_group": "R-3m", "property": "orbital make-up of the electronic states", "method": {"name": "r²SCAN+U (U = 1 eV on Ce and 2.3 eV on Co), with Löwdin's projections of the states", "program": "dft", "known_error": "We haven't tested it with a U on an f shell, and without a U another choice of orbitals often changes a share by 10 to 60% of itself, and typically moves a centre by 0.1 eV, or by 0.3 for an early metal's d and 0.7 for a metal's p."}, "notes": ["The DFT code projects the states on free atoms' orbitals, made orthogonal by Löwdin's method, and our own script averages over energy, so counts and shares are approximate.", "A shell's centre is the mean energy of the middle 80% of its filled states, over all its element's atoms, and its marks are the means around their 10% and 90% points. Its count includes its share of the bonds, so a formally empty shell has one too.", "What a shell has below the lowest energy that is counted, as in the 2s bands of N, O and F, is left out, so its count can be short.", "Energies are from the valence-band top, and states are counted down to −12 eV. A shell may have gaps between its marks, so its centre is a mean and needn't be a level. Weight in a distant band can pull a mark far out, and the centre too.", "The U lowers the filled states of the shell that it acts on and raises the empty ones, so these figures depend on its size.", "The shares of the highest filled and the lowest empty state are means over any states that are degenerate with them. Those within 0.3 eV can differ, since a flatter band nearby can outweigh that state.", "The rest of the states lies in shells that aren't named, such as most elements' outer s, or in no orbital, as between the atoms. Most metals' empty p shells aren't projected on, so their neighbours' counts and shares take in part of that weight.", "The d shell of Ce is wide enough to take in part of the neighbours' states, so its weight in the filled states can be too high.", "These states are calculated without spin–orbit coupling, which would split Ce 4f.", "The remaining notes are on the crystal's structure and ground state.", "A non-collinear magnetic order, of which none was calculated, may be lower.", "In our tests on five chlorides and bromides, the gap in r²SCAN with a U was up to 1.5 eV too narrow. We have tested no fluoride, whose gap may be several eV too narrow.", "r²SCAN+U can choose the wrong magnetic order, or give one to a crystal that really has none."], "caution": "The crystal's structure or ground state is in some doubt; see the notes after the results.", "structure": {"cell": {"a": 6.848, "c": 21.109}, "sites": [["Na", "6c", 0, 0, 0.423], ["Ce", "3a", 0, 0, 0], ["Co", "9d", 0.5, 0, 0.5], ["F", "18h", 0.1363, 0.8637, 0.1993], ["F", "18h", 0.141, 0.859, 0.0651]], "relaxed_in": "r²SCAN+U (U = 1 eV on Ce and 2.3 eV on Co)", "starting_structure": "a calculated one from the Alexandria database"}, "values": {"filled_shells": {"Ce 5d": {"electrons_per_atom": 1.2, "centre_eV": -4.2, "lower_mark_eV": -4.8, "upper_mark_eV": -3.4}, "Ce 4f": {"electrons_per_atom": 0.8, "centre_eV": -3.1, "lower_mark_eV": -3.8, "upper_mark_eV": -2.5}, "Co 3d": {"electrons_per_atom": 7.1, "centre_eV": -2.45, "lower_mark_eV": -5.3, "upper_mark_eV": -0.2}, "F 2p": {"electrons_per_atom": 5.6, "centre_eV": -3.49, "lower_mark_eV": -5.1, "upper_mark_eV": -2.2}}, "shares_within_0.3_eV_of_the_valence_band_top_percent": {"Co 3d": 73, "F 2p": 24, "the rest": 3}, "shares_within_0.3_eV_of_the_conduction_band_bottom_percent": {"Ce 4f": 97, "F 2p": 3}, "shares_of_the_highest_filled_state_percent": {"Co 3d": 71, "F 2p": 26, "the rest": 3}, "shares_of_the_lowest_empty_state_percent": {"Ce 4f": 100}, "other_spins_edge_below_the_valence_band_top_eV": 0.08, "other_spins_edge_above_the_conduction_band_bottom_eV": 0.0, "top_and_bottom_have_opposite_spins": true}, "ground_state": {"method": "r²SCAN+U", "program": "dft", "energy_above_hull_meV_per_atom": 176, "magnetic_order": "ferrimagnetic", "kind_of_order_is_decided_in_this_method": false}, "notes_on_the_results": {"notes": ["The remaining notes are on the crystal's structure and ground state.", "The magnetic order is undecided, since the lowest states are too close to rank with confidence.", "The gap depends on the order: in r²SCAN+U and on the same k-points, another state, with opposed spins and no net moment, has a gap that is 0.07 eV wider.", "The electrons with a U may settle in several states, and this is the lowest that a search found in this cell."]}, "run_times": {"this_property": ["r²SCAN+U single point with density of states (18 atoms, 5×5×5 k-mesh, 10×10×10 k-mesh for the density of states, spin-polarised): 4.0 min on 16 vCPUs (Intel Xeon)."]}}